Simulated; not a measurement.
{"formula": "Y2AgSb4", "space_group": "P-4m2", "property": "optical response and colour of a metal", "method": {"name": "r²SCAN+rVV10", "program": "dft", "known_error": "In our tests on 21 metals, its reflectance near 633 nm missed the measured one by 4 percentage points in the median, but by 19 to 28 in copper, TiN and AuAl₂, and in an earlier test by 38 in VN."}, "notes": ["The spectrum is that of independent particles, without local fields or spin–orbit coupling. The free electrons' damping isn't calculated, but taken as 0.1 eV. The transitions between bands are smeared by 0.1 eV, and their lifetimes, which would smooth peaks and dips, are left out.", "A reflectance is a flat surface's at normal incidence, and the colour is that of its mirror reflection in daylight. They and ε are means over polarisations. The film is free-standing and has that mean ε, and the sunlight is AM1.5G. The sphere is far smaller than the wavelength, and a value for a range is a mean over photon energy. The dip is the lowest clear local minimum from 390 to 750 nm, and its place is only rough.", "The lowest plasmon is taken as the first energy at which ε₁ rises through zero with an ε₂ under 2, or under 5 if that zero is sharp. The strongest peak of energy loss can lie far higher. Over 8 eV ε₁ often grazes zero, so the plasmon can be many eV wide, and another zero could have counted. Its energy hasn't been tested against measurement."], "structure": {"cell": {"a": 4.336, "c": 9.798}, "sites": [["Y", "2g", 0, 0.5, 0.2474], ["Ag", "1a", 0, 0, 0], ["Sb", "1c", 0.5, 0.5, 0.5], ["Sb", "1d", 0, 0, 0.5], ["Sb", "2g", 0, 0.5, 0.8368]], "relaxed_in": "r²SCAN+rVV10", "starting_structure": "a calculated one from the Alexandria database"}, "values": {"unscreened_plasma_energy_of_free_electrons_eV": 5.16, "least_unscreened_plasma_energy_over_polarisations_eV": 2.8, "polarisation_of_plasmon_and_onset": "across c", "lowest_plasmon_eV": 14.52, "interband_onset_eV": null, "reflectance_percent": {"450 nm": 43, "550 nm": 41, "633 nm": 46, "650 nm": 48}, "permittivity_at_633_nm": {"ε1": -0.45, "ε2": 9.8}, "dip_in_reflectance": {"wavelength_nm": 540, "reflectance_percent": 41}, "interband_ε2": {"0.5 eV": 33, "0.75 eV": 24, "1 eV": 26, "1.25 eV": 21, "1.5 eV": 12, "2 eV": 9.4, "3 eV": 15, "5 eV": 7.8}, "plasmonic_quality_−ε1/ε2_at_633_nm": 0.05, "colour_CIELAB": {"L*": 71, "a*": 4, "b*": -2, "C*": 4}, "sunlight_absorbed_by_an_opaque_piece_percent": 42, "daylight_through_a_10_nm_film_percent": 39, "width_of_hyperbolic_range_eV": 0.0, "absorption_of_a_small_sphere_in_water_um2_per_um3": {"400 to 700 nm": 18, "700 to 1350 nm": 6.4}, "mean_interband_ε2_from_800_to_2500_nm": 22}, "ground_state": {"method": "r²SCAN+rVV10", "program": "dft", "energy_above_hull_meV_per_atom": 79, "magnetic_order": "none"}, "notes_on_the_results": {"notes": ["The free electrons' plasma energy is 5.16 eV (6.0 across c and 2.8 along c). The plasmon is given for light polarised across c, where the crystal conducts best. That polarisation's ε₁ first rises through zero at 2.18 eV, but with an ε₂ of 9.3 that is too damped to count as a plasmon. The lowest zero that is sharp, or has little loss, is the plasmon at 14.52 eV.", "Up to 8 eV, the mean ε₂ of the transitions between bands has a local peak of 15 at 3.0 eV. For light polarised across c, the ε₂ of the transitions between bands is already over 1 at 0.3 eV, the lowest energy that is looked at, so no onset is given. A clear window, in which it stays under 1 just above the plasmon, is looked for only where the plasmon lies under 5 eV.", "At 633 nm, by axis, ε is −2.9 + 8.9i across c and 4.5 + 12i along c. Depending on the polarisation, it reflects 49% across c and 40% along c, a contrast of 9 points.", "The absorption of a small sphere of it in water has no strong, clear peak between 0.5 and 5 eV, but rises to 69 μm² per μm³ by 5 eV. The sphere's plasmon needs ε₁ near −3.5 and a small ε₂.", "From 1.47 eV to 2.17 eV, ε₁ is negative for one polarisation and positive for another, and that is the widest of several such stretches. But to count as hyperbolic it has to be larger in size than ε₂ in both, and no such range is 0.05 eV wide. Within that stretch it comes nearest at 1.94 eV, where ε is −3.2 + 8.8i across c and 4.3 + 12i along c."]}, "run_times": {"this_property": ["r²SCAN+rVV10 single point with independent-particle optics (7 atoms, 294 k-points, 147-point k-mesh for the optics, 113 bands, k·p interpolation between the k-points): 69 s on 4 vCPUs (Intel Xeon)."]}}